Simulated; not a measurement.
{"series": "The resistivity of foreign atoms on the Au site of AuAl2", "what_changes": "the foreign element", "about": "These values are gathered from the members' own records, and the series may have further members that aren't given here. A pair of members is compared in the methods that have both. The methods disagree on it if two put it in opposite orders, each by more than any stated margin, and it's otherwise too close to tell if one is within that margin. Signs are counted likewise. A percentage is null where the mean size is within the margin. Agreement between methods doesn't show that they're right.", "quantities": [{"quantity": "the added resistivity in the dilute limit, in µΩ·cm per at.%, as a mean over directions", "methods_and_checks": ["The cold residual resistivity of a lone relaxed defect, by plane-wave PAW DFT, with no spin–orbit coupling. This method passed its lab check on elemental metals. The main method differed from the measured residual resistivities of 67 solutes and vacancies, in 12 elemental metals, by 30% on average, where our limit for passing is 35%. The 6 vacancies were off by a factor of 1.6 on average (5 too high), and the 12 solutes in cobalt by a factor of 1.6 on average (11 too low). The worst was a magnetic solute, too low by a factor of 4.9 in r²SCAN, but within a quarter in three other functionals. The main method differed from 6 less certain values, among them Ru's only two, by a factor of 2.3 on average. We found no measurement for Rh, Ir or a compound."], "members": [{"member": "C", "note": "Spin–orbit coupling, which these values lack, raises the small cell's by 20%. Another form lies within 0.04 eV, and may be the real one.", "r²SCAN": 12.7, "PBEsol": 12.5, "RPBE": 12.4, "LAK": 12.7}, {"member": "N bound to a vacancy on the Au site", "note": "Spin–orbit coupling, which these values lack, raises the small cell's by 19%.", "r²SCAN": 16.5, "PBEsol": 16.3, "RPBE": 16.2, "LAK": 16.4}, {"member": "O bound to a vacancy on the Au site", "note": "Spin–orbit coupling, which these values lack, raises the small cell's by 21%.", "r²SCAN": 15.2, "PBEsol": 14.8, "RPBE": 14.6, "LAK": 15.1}, {"member": "Cl", "note": "Spin–orbit coupling, which these values lack, raises the small cell's by 18%.", "r²SCAN": 15.8, "PBEsol": 15.3, "RPBE": 15.3, "LAK": 15.9}], "agreement": {"margin": 0.1, "all methods": {"on_each_member's_sign": {"agree": 4, "disagree": 0}, "on_each_pair's_order": {"agree": 6, "disagree": 0}}, "PBEsol against r²SCAN": {"on_each_member's_sign": {"agree": 4, "disagree": 0}, "on_each_pair's_order": {"agree": 6, "disagree": 0}, "mean_difference": -0.325, "mean_absolute_difference_as_percent_of_the_mean_size": 2.2, "mean_absolute_difference_in_changes_between_members_as_percent_of_their_mean_size": 9.2}, "RPBE against r²SCAN": {"on_each_member's_sign": {"agree": 4, "disagree": 0}, "on_each_pair's_order": {"agree": 6, "disagree": 0}, "mean_difference": -0.425, "mean_absolute_difference_as_percent_of_the_mean_size": 2.8, "mean_absolute_difference_in_changes_between_members_as_percent_of_their_mean_size": 9.2}, "LAK against r²SCAN": {"on_each_member's_sign": {"agree": 4, "disagree": 0}, "on_each_pair's_order": {"agree": 6, "disagree": 0}, "mean_difference": -0.025, "mean_absolute_difference_as_percent_of_the_mean_size": 0.5, "mean_absolute_difference_in_changes_between_members_as_percent_of_their_mean_size": 5.8}}}]}